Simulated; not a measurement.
{"formula": "Fr2CuMnCl6", "space_group": "I4/mmm", "property": "a calculation that gave no result", "of": {"calculation": "a fit to the energies of spin orders", "settings": {"transition": "Curie"}}, "method": {"name": "a fit to the energies of spin orders, for the crystal as relaxed in r²SCAN+U+rVV10 (U = 1.7 eV on Mn)", "program": "The DFT code for the ground state"}, "notes": ["The remaining notes are on the crystal's structure and ground state.", "Nearly all the compounds of Fr from which the hull is built are copies of like elements' compounds, so a missing competing phase is likelier than usual.", "r²SCAN binds monovalent Cu in halides too weakly against divalent Cu and the metal, by 0.3 to 0.5 eV for each Cu atom in our tests against measurement. So it makes the real CuCl, CuBr and CuI unstable, and halides with less Cu too stable.", "r²SCAN+U+rVV10 can choose the wrong magnetic order, or give one to a crystal that really has none."], "caution": "The crystal's structure or ground state is in some doubt; see the notes after the results.", "structure": {"cell": {"a": 7.013, "c": 10.758}, "sites": [["Fr", "4d", 0, 0.5, 0.25], ["Cu", "2a", 0, 0, 0], ["Mn", "2b", 0, 0, 0.5], ["Cl", "4e", 0, 0, 0.2796], ["Cl", "8h", 0.234, 0.234, 0]], "relaxed_in": "r²SCAN+U+rVV10 (U = 1.7 eV on Mn)", "starting_structure": "a guess, made by putting other elements into another crystal's structure, with its cell estimated from like compounds, by learned potentials and a fit to DFT's volumes"}, "ground_state": {"method": "r²SCAN+U+rVV10", "program": "dft", "energy_above_hull_meV_per_atom": 17, "magnetic_order": "ferrimagnetic"}, "notes_on_the_results": {"notes": ["The calculation in r²SCAN+U+rVV10 (U = 1.7 eV on Mn) gave no ordering temperature. The couplings were to be fitted to the energies of collinear orders. 12 runs were made, in cells of up to 40 atoms, of which 7 are left out, for moments that changed their sizes or directions. The k-meshes have 27 to 32 points. That leaves too few to fix the couplings, so there are no values. Spins that turn over or change size with their order don't follow a Heisenberg model.", "The remaining notes are on the crystal's structure and ground state.", "The crystal's relaxation moved far from the starting structure.", "The gap depends on the magnetic order: on the k-points of the final runs in r²SCAN+U+rVV10, an order with opposed spins at +3.6 meV per Mn has a gap about 0.3 eV wider than the given order's.", "The crystal has moments on Cu, which has no U, and in our tests on such compounds the gap in r²SCAN+U+rVV10 was typically a third of HSE06's."]}, "run_times": {"this_calculation": ["r²SCAN+U+rVV10 single point, 12 runs (spin-polarised): from 37 s (20 atoms, 32 k-points) to 3.1 min (40 atoms, 3×3×3 k-mesh) on 16 vCPUs, summing to 18 min."]}}